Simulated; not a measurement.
{"formula": "Gd2O3", "space_group": "C2/m", "property": "pair of antisites", "of": {"defect": "Gd and O on each other's sites", "ends_as": "another defect, in which an exchanged atom lies far from the site that it was given", "charge": 0}, "method": {"name": "r²SCAN supercell, relaxed in a fixed cell", "program": "dft", "known_error": "It wasn't checked against measurement; in seven tests a larger cell changed it by up to 0.34 eV, and may change it by more where the two atoms aren't neighbours or leave their sites."}, "notes": ["Two nearby atoms of unlike elements, from among Gd and O, were exchanged in an antiferromagnetic supercell of 120 atoms that repeats every 11.3 Å, and all atoms were relaxed in the fixed cell.", "Only the neutral defect was calculated, though in a crystal with a gap a charged one may cost less.", "An element's sites are numbered in the order in which the structure lists them.", "The remaining notes are on the crystal's structure and ground state.", "A real form can lie above another if it is made at high pressure or temperature. DFT can also misrank two forms, as r²SCAN puts rutile above anatase, and hcp Co above bcc.", "The gap in r²SCAN is typically 20 to 30% too narrow, by our tests.", "r²SCAN can choose the wrong magnetic order, or give one to a crystal that really has none."], "caution": "Some of these results are doubtful; see the notes after them.", "structure": {"cell": {"a": 14.123, "b": 3.563, "c": 8.756, "beta": 100.09}, "sites": [["Gd", "4i", 0.1349, 0, 0.4883], ["Gd", "4i", 0.1905, 0, 0.1377], ["Gd", "4i", 0.4669, 0, 0.1871], ["O", "2a", 0, 0, 0], ["O", "4i", 0.0281, 0, 0.6565], ["O", "4i", 0.2954, 0, 0.3754], ["O", "4i", 0.3249, 0, 0.0288], ["O", "4i", 0.3719, 0, 0.7165]], "relaxed_in": "r²SCAN", "starting_structure": "a calculated one from the Materials Project"}, "values": {"energy_to_exchange_two_nearby_atoms_eV": 9.21}, "ground_state": {"method": "r²SCAN", "program": "dft", "energy_above_hull_meV_per_atom": 21, "magnetic_order": "antiferromagnetic"}, "notes_on_the_results": {"notes": ["The cheapest pair that stays exchanged is Gd3–O5 (4.23 Å), whose exchange takes 9.21 eV.", "The exchanged O ends 1.7 Å and the exchanged Gd ends 2.5 Å from the site that it was given, so the energy is that of what the swap turns into, and not of a plain pair of antisites. The distances that shorten by 0.4 Å or more, to under 3.6 Å, are 2 Gd–Gd from 3.57 to 3.10 Å, 1 Gd–Gd from 3.74 to 3.09 Å, 1 Gd–O from 3.72 to 2.13 Å, 2 Gd–O from 2.94 to 2.20 Å, 1 Gd–Gd from 4.85 to 3.23 Å, 1 Gd–O from 4.25 to 2.21 Å and 43 more, which may include new bonds. Besides, 3 Gd and 7 O move by 0.6 to 2.5 Å.", "The exchanged atoms' moments: Gd +6.8 μB, against −6.8 on its own site. Each is counted in a sphere whose size follows the atom's shortest bond, so part of a change can come from that. It has a net moment of 14.00 μB. The crystal's gap in r²SCAN is 3.99 eV, and the swap leaves 2.0 electrons in it, about 0.4 eV above the valence band, and 2.0 electrons in it, about 0.8 eV above the valence band. Further filled levels lie up to about 0.1 eV above the valence band.", "A learned potential (PET-OMat) gave DFT its first guesses, and looked for other minima only for other pairs. Also relaxed: Gd2–O5 (5.26 Å), 0.24 eV higher; Gd2–O2 (3.84 Å), 1.71 eV higher. Gd1–O4 (4.53 Å), Gd2–O3 (2.33 Å), Gd2–O4 (2.27 Å), Gd2–O5 (2.44 Å), Gd3–O5 (2.29 Å), Gd3–O1 (2.52 Å), Gd2–O1 (2.75 Å), Gd2–O4 (2.29 Å), Gd3–O4 (2.23 Å), Gd1–O5 (2.52 Å), Gd1–O2 (2.29 Å), Gd1–O1 (4.37 Å), Gd1–O2 (2.43 Å), Gd1–O3 (2.27 Å), Gd3–O2 (2.24 Å), Gd3–O3 (3.16 Å), Gd1–O4 (4.99 Å), Gd1–O4 (5.01 Å), Gd1–O5 (3.58 Å), Gd1–O3 (2.63 Å), Gd2–O3 (4.26 Å), Gd2–O4 (4.22 Å), Gd3–O2 (4.42 Å) and Gd3–O3 (4.63 Å) don't count, since on relaxing one of the two atoms goes back to its own site, or to another site of its element, or a like atom takes the site that it left. Gd2–O2 (3.84 Å), which is much dearer, fails a check, so its own energy is unsure. Of the 61 atoms over 5.1 Å away, it moves 3 by more than the 0.5 Å that is allowed. The largest such move is O's 0.68 Å, so the supercell may be too small for it, or the crystal unstable. Further pairs were relaxed only with that potential, which puts Gd1–O1 (5.17 Å) and Gd2–O3 (4.87 Å) higher, though it can misrank them, but can't rule out Gd3–O1 (5.63 Å), Gd2–O1 (4.50 Å), Gd1–O1 (5.64 Å) and 12 more. The relaxation kept any symmetry that the pair has, which may be all that stops its atoms from going back.", "The remaining notes are on the crystal's structure and ground state.", "The crystal lies 21 meV per atom above another structure of this formula, a measured one (COD 4004084) in space group Ia-3."]}, "run_times": {"this_property": ["The learned potential PET-OMat, relaxations of a supercell with an antisite pair, 2 runs (120 atoms): 3.8 min (19 defect positions) and 4.9 min (25 defect positions) on 16 vCPUs (AMD EPYC).", "r²SCAN relaxation in a fixed cell, 32 runs (120 atoms, 4 k-points, spin-polarised): from 86 s (2 steps) to 31 min (42 steps) on 16 vCPUs (AMD EPYC), summing to 4.3 h.", "r²SCAN single point, 32 runs (spin-polarised): from 17 s (30 atoms, 48 k-points) to 4.8 min (120 atoms, 12 k-points) on 16 vCPUs (AMD EPYC), summing to 50 min.", "r²SCAN single point (30 atoms, 16 k-points, spin-polarised): 25 s on 4 vCPUs (AMD EPYC).", "Together these used 85 vCPU-hours.", "Its runs, timed or not, include those on the perfect crystal."]}}